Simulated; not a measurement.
{"formula": "Cs2LiBiF6", "space_group": "Fm-3m", "property": "electric field gradients and quadrupole couplings", "method": {"name": "r²SCAN", "program": "dft", "known_error": "In our tests on 74 crystals, 83 quadrupole couplings of various elements lay typically 10% from the measured ones, and within 25% four times in five, though small ones can be far off."}, "notes": ["The gradients are for atoms at rest. Vzz is the tensor's principal value of largest size.", "Spin–orbit coupling is left out, which can move the gradients at and beside Bi. In our tests it moved some heavy elements' by next to nothing, and Bi's in Bi₂Se₃ by over half.", "The remaining notes are on the crystal's structure and ground state.", "Without spin–orbit coupling, the gap in r²SCAN of a compound of Pb, Bi or Po can be far wider than the real one, as it is in PbTe and Bi₂Te₃.", "With spin–orbit coupling a gap in r²SCAN is usually too narrow, so it needn't be nearer the real one than the gap without."], "values": {"sites": {"Cs": {"Vzz_1e21_V_per_m2": 0.0}, "Li": {"Vzz_1e21_V_per_m2": 0.0}, "Bi": {"Vzz_1e21_V_per_m2": 0.0}, "F": {"Vzz_1e21_V_per_m2": 5.71, "asymmetry": 0.0, "Vzz_axis": "along ⟨100⟩ (along its bonds to Bi and Li)"}}}, "structure": {"cell": {"a": 8.901}, "sites": [["Cs", "8c", 0.25, 0.25, 0.25], ["Li", "4a", 0, 0, 0], ["Bi", "4b", 0.5, 0.5, 0.5], ["F", "24e", 0.244, 0, 0]], "relaxed_in": "r²SCAN", "starting_structure": "a calculated one from the Materials Project"}, "ground_state": {"method": "r²SCAN", "program": "dft", "energy_above_hull_meV_per_atom": 32, "magnetic_order": "none"}, "notes_on_the_results": {"notes": ["Among the atoms of F, Vzz lies along 3 different directions.", "By Löwdin's projections, F's p orbital along the axis of Vzz holds 1.83 electrons, and the two across it 1.90 each on average. These counts move charge from anions to cations, so they compare only between sites with like neighbours, and to about 0.03 electron. In our tests an imbalance of under 0.2 electron followed the gradient poorly."]}, "run_times": {"this_property": ["r²SCAN single point with electric field gradients (10 atoms, 6×6×6 k-mesh): 9 s on 4 vCPUs (Intel Xeon).", "r²SCAN single point (10 atoms, 6×6×6 k-mesh): 9 s on 4 vCPUs (Intel Xeon).", "Together these used 72 vCPU-seconds."]}}